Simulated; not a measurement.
{"formula": "Y2Ir2Sn", "space_group": "C2/c", "property": "optical response and colour of a metal", "method": {"name": "r²SCAN", "program": "dft", "known_error": "In our tests on 21 metals, its reflectance near 633 nm missed the measured one by 4 percentage points in the median, but by 19 to 28 in copper, TiN and AuAl₂, and in an earlier test by 38 in VN."}, "notes": ["The spectrum is that of independent particles, without local fields or spin–orbit coupling. The free electrons' damping isn't calculated, but taken as 0.1 eV. The transitions between bands are smeared by 0.1 eV, and their lifetimes, which would smooth peaks and dips, are left out.", "A reflectance is a flat surface's at normal incidence, and the colour is that of its mirror reflection in daylight. They and ε are means over polarisations. The film is free-standing and has that mean ε, and the sunlight is AM1.5G. The sphere is far smaller than the wavelength, and a value for a range is a mean over photon energy.", "The lowest plasmon is taken as the first energy at which ε₁ rises through zero with an ε₂ under 2, or under 5 if that zero is sharp. The strongest peak of energy loss can lie far higher. Over 8 eV ε₁ often grazes zero, so the plasmon can be many eV wide, and another zero could have counted. Its energy hasn't been tested against measurement."], "structure": {"cell": {"a": 10.059, "b": 5.515, "c": 8.021, "beta": 104.32}, "sites": [["Y", "8f", 0.1466, 0.1572, 0.1486], ["Ir", "8f", 0.1401, 0.3592, 0.4996], ["Sn", "4e", 0, 0.6586, 0.25]], "relaxed_in": "r²SCAN", "starting_structure": "a calculated one from the Alexandria database"}, "values": {"unscreened_plasma_energy_of_free_electrons_eV": 2.58, "least_unscreened_plasma_energy_over_polarisations_eV": 2.25, "polarisation_of_plasmon_and_onset": "in the direction in which the crystal conducts best", "lowest_plasmon_eV": 13.91, "interband_onset_eV": null, "reflectance_percent": {"450 nm": 45, "550 nm": 46, "633 nm": 47, "650 nm": 47}, "permittivity_at_633_nm": {"ε1": 3.4, "ε2": 17}, "interband_ε2": {"0.5 eV": 72, "0.75 eV": 38, "1 eV": 27, "1.25 eV": 22, "1.5 eV": 20, "2 eV": 17, "3 eV": 14, "5 eV": 8.0}, "colour_CIELAB": {"L*": 74, "a*": 1, "b*": 1, "C*": 2}, "sunlight_absorbed_by_an_opaque_piece_percent": 48, "daylight_through_a_10_nm_film_percent": 29, "width_of_hyperbolic_range_eV": 0.0, "absorption_of_a_small_sphere_in_water_um2_per_um3": {"400 to 700 nm": 14, "700 to 1350 nm": 6.4}, "mean_interband_ε2_from_800_to_2500_nm": 32}, "ground_state": {"method": "r²SCAN", "program": "dft", "energy_above_hull_meV_per_atom": 0, "magnetic_order": "none"}, "notes_on_the_results": {"notes": ["The free electrons' plasma energy is 2.58 eV (2.9 perpendicular to the ab plane, 2.6 along b and 2.3 along a). The plasmon is given for light polarised in the direction in which the crystal conducts best. That polarisation's ε₁ first rises through zero at 1.24 eV, but with an ε₂ of 24 that is too damped to count as a plasmon. The lowest zero that is sharp, or has little loss, is the plasmon at 13.91 eV.", "For light polarised in the direction in which the crystal conducts best, the ε₂ of the transitions between bands is already over 1 at 0.3 eV, the lowest energy that is looked at, so no onset is given. A clear window, in which it stays under 1 just above the plasmon, is looked for only where the plasmon lies under 5 eV.", "At 633 nm, depending on the polarisation, the reflectance runs from 44 to 52%, a contrast of 8 points.", "The absorption of a small sphere of it in water has no strong, clear peak between 0.5 and 5 eV, but rises to 56 μm² per μm³ by 5 eV. The sphere's plasmon needs ε₁ near −3.5 and a small ε₂.", "From 4.34 eV to 5.62 eV, ε₁ is negative for one polarisation and positive for another, and that is the widest of several such stretches. But to count as hyperbolic it has to be larger in size than ε₂ in both, and no such range is 0.05 eV wide. Within that stretch it comes nearest at 5.20 eV, where ε is −0.81 + 7.3i at 6° from a and 0.74 + 8.3i along b."]}, "run_times": {"this_property": ["r²SCAN single point with independent-particle optics (10 atoms, 300 k-points, 150-point k-mesh for the optics, 173 bands, k·p interpolation between the k-points): 43 s on 16 vCPUs (AMD EPYC)."]}}